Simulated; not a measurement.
{"formula": "GdAs", "space_group": "Fm-3m", "property": "relaxed structure and ground state", "method": {"name": "r²SCAN+rVV10", "program": "dft", "in_general": "The crystal is relaxed with density functional theory in a plane-wave PAW code, using r²SCAN+rVV10, with spin. That is r²SCAN, a meta-GGA functional, with the nonlocal rVV10 term for dispersion forces. DFT starts from a learned potential's guess (PET-MAD or PET-OMat) where that lies near the starting structure, and from the starting structure too where the guess goes far. A few collinear magnetic orders are tried wherever a moment survives, and the relaxation keeps the starting symmetry unless such an order lowers it. All this is at 0 K, for perfectly ordered crystals, without zero-point energy, spin–orbit coupling or a Hubbard U."}, "caution": "Some of these results are doubtful; see the notes after them.", "values": {"volume_Å3_per_atom": 25.18, "density_g_per_cm3": 7.65, "formation_energy_eV_per_atom": -1.761, "cohesive_energy_eV_per_atom": 5.44, "band_gap_eV": 0.0, "magnetic_order": "antiferromagnetic", "net_spin_moment_μB_per_formula_unit": 0.0, "largest_atomic_spin_moment_μB": 7.03}, "structure": {"cell": {"a": 5.862}, "sites": [["Gd", "4a", 0, 0, 0], ["As", "4b", 0.5, 0.5, 0.5]], "relaxed_in": "r²SCAN+rVV10", "starting_structure": "a measured one from the Crystallography Open Database", "before_relaxation": {"space_group": "Fm-3m", "cell": {"a": 5.854}, "sites": [["Gd", "4a", 0, 0, 0], ["As", "4b", 0.5, 0.5, 0.5]]}}, "measured": ["Measured at an unlisted temperature: a = 5.854 Å (Wyckoff, Crystal Structures, volume 1, 1963; COD 9008637). The relaxed volume is 0.4% larger."], "notes_on_the_results": {"notes": ["Relaxed GdAs: space group Fm-3m, 2 atoms in the primitive cell, 25.18 Å³ per atom, 7.65 g/cm³", "Neighbours: Gd has 6 As at 2.93 Å [GdAs₆ octahedron]. As has 6 Gd at 2.93 Å.", "Formation energy: −1.761 eV per atom, from ferromagnetic hcp Gd (space group P6_3/mmc) and grey As (space group R-3m).", "Magnetism: undecided, since the lowest states are too close to rank with confidence. One has a net moment of 7.0 μB per formula unit, and the results here are for another, which is antiferromagnetic, with no net moment. Spins are opposed in half of the Gd–Gd pairs at 4.15 Å and in all at 5.86 Å. The spins form alternating (111) layers, 3.4 Å apart. The moments within atomic spheres, whose radii are about 0.4 of each atom's shortest bond and so grow with it, are Gd ±7.03 μB.", "This is the lowest state found from four collinear starts. On the structure relaxed from parallel spins, rougher runs with fewer k-points give the states these energies in meV per Gd, by the share of Gd–Gd pairs that are opposed: this order (half at 4.14 Å and all at 5.86 Å), −4.4; parallel, 0; 2/3 at 4.14 Å and 1/3 at 5.86 Å, +1.6; 2/3 at 4.14 Å and none at 5.86 Å, +2.6. With each relaxed and with the full k-points, this state lies 3.9 meV per Gd below parallel spins.", "Band gap (r²SCAN+rVV10): none, as the valence and conduction bands overlap, by at least 0.48 eV. The density of states at the Fermi level, averaged over about 0.1 eV, is 0.08 per eV per atom."]}, "run_times": {"this_calculation": ["r²SCAN+rVV10 single point, 6 runs (spin-polarised): from 4 s (2 atoms, 6×6×6 k-mesh) to 8 s (4 atoms, 500 k-points, light settings) on 4 vCPUs (AMD EPYC), summing to 32 s.", "r²SCAN+rVV10 single point (8 atoms, 432 k-points, spin-polarised, light settings): 6 s on 16 vCPUs (AMD EPYC).", "r²SCAN+rVV10 relaxation (2 atoms, 12×12×12 k-mesh, spin-polarised, 4 steps): 8 s on 4 vCPUs (AMD EPYC).", "r²SCAN+rVV10 relaxation, 2 runs (spin-polarised): 5 s (2 atoms, 16×16×16 k-mesh, 2 steps) and 19 s (4 atoms, 2,048 k-points, 4 steps) on 16 vCPUs (AMD EPYC).", "r²SCAN+rVV10 single point with band energies, 3 runs (4 atoms, 2,048 k-points, spin-polarised): from 5 s (bands at 9 k-points) to 31 s (bands at 739 k-points) on 16 vCPUs (AMD EPYC), summing to 48 s.", "Together these used 23 vCPU-minutes."]}}